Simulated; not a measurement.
{"material": "amorphous Si₇₃Sc₁₉Ti₈ oxynitride with 6% N", "family": "silicate, aluminate and oxynitride glasses", "design": {"Al": 0, "Mg": 0, "Sr": 0, "La": 0, "Y": 0, "Sc": 19, "Ta": 0, "Ti": 8, "nitrogen": 6}, "nominal_atomic_percent": {"Si": 25.62, "Sc": 6.67, "Ti": 2.81, "O": 61.01, "N": 3.89}, "method": "A learned potential (a NEP fitted to r²SCAN) cooled 16 melts of about 399 atoms from 3954 K at 7 K/ps in LAMMPS. Anions were kept from pairing in the melts, and any percentage of N in the name is of the anions. The densities and neighbours are the potential's, at 300 K, over the 16 that stayed amorphous. The mean coordination counts the anions around a cation, which lie within 2.75 Å of Sc, 2.1 Å of Si and 2.55 Å of Ti, or 0.1 Å more for nitrogen. The neighbours are counted in the same way. The rest are means over small cells, which the potential quenched faster. r²SCAN in the DFT code relaxed the atoms without spin, in a cell whose volume the potential had set, and HSE06 was run on the result. A gap lies between a cell's highest filled and lowest empty levels at Γ, so tail and defect states count. The formation energy is from the elements' crystals and O₂ and N₂ molecules, with no correction. The quench is many orders of magnitude faster than any real melt's, and the glass has no hydrogen or pores, so a deposited film may be denser or lighter. This composition may crystallise, unmix or lose nitrogen when it is really melted.", "check_against_measurements": {"summary": "This method's density was compared with 56 measurements on bulk silicate, aluminate and oxynitride glasses, of which 23 were new after the potential's last refit. It was 4% low on average and 11% low at worst, in the only glass with Ta, and a change between two glasses was off by 3.7% (root mean square). Only one glass had Ti, and every one with nitrogen also had Mg, Sr, Sc, Y or La. The number density is the same quantity over the known mean mass, so it has the same errors. No deposited film was compared, and nor was any gap, formation energy or coordination number.", "properties": {"density": {"bar": "met", "least_change_taken_as_resolved": "8%"}, "number density": {"bar": "met", "least_change_taken_as_resolved": "8%"}}}, "density_g_per_cm3": {"mean": 2.56, "standard_error": 0.013}, "atoms_per_nm3": {"mean": 70.589, "standard_error": 0.348}, "mean_coordination": {"mean": 4.303, "standard_error": 0.007}, "formation_energy_ev_per_atom": {"mean": -2.932, "standard_error": 0.004}, "r2scan_gap_ev": {"mean": 3.103, "standard_error": 0.138}, "hse06_gap_ev": {"mean": 4.307, "standard_error": 0.139}, "each_glass_density_g_per_cm3": [2.536, 2.538, 2.461, 2.604, 2.575, 2.592, 2.552, 2.62, 2.623, 2.531, 2.654, 2.487, 2.531, 2.557, 2.58, 2.525], "neighbours": {"Sc": {"O": {"number": 5.042, "distance_angstrom": 2.147}, "N": {"number": 0.303, "distance_angstrom": 2.232}}, "Si": {"O": {"number": 3.665, "distance_angstrom": 1.63}, "N": {"number": 0.339, "distance_angstrom": 1.724}}, "Ti": {"O": {"number": 4.045, "distance_angstrom": 1.905}, "N": {"number": 0.52, "distance_angstrom": 1.97}}}, "small_cells": {"asked": 6, "relaxed": 6, "with_hse06": 6, "whose_relaxation_ended_early": 0, "with_crystalline_order": 0}, "run_times": ["a learned potential's quench at 7 K/ps in LAMMPS, 4 melts to a run, 4 runs (399 atoms): 3,670 to 5,503 s each on 4 vCPUs (AMD EPYC).", "a learned potential's quench of 6 small cells in LAMMPS (80 atoms): 176 s on 4 vCPUs (AMD EPYC).", "r²SCAN relaxation, 6 runs (77 to 80 atoms): 37 to 107 s each on 16 vCPUs (AMD EPYC, Intel Xeon).", "r²SCAN single point, 6 runs (77 to 80 atoms): 6 to 16 s each on 16 vCPUs (AMD EPYC, Intel Xeon).", "HSE06 single point, 6 runs (77 to 80 atoms): 17 to 40 s each on 16 vCPUs (Intel Xeon)."]}